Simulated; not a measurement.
{"formula": "Tm2Fe3Si5", "space_group": "P4/mnc", "property": "orbital make-up of the electronic states", "method": {"name": "r²SCAN, with Löwdin's projections of the states", "program": "our DFT code", "known_error": "In our tests on 61 crystals, our DFT code and VASP agreed within 0.05 eV on a centre and 1 point on a share nine times in ten, but another choice of orbitals often changes a share by 10 to 60% of itself, and typically moves a centre by 0.1 eV, or by 0.3 for an early metal's d and 0.7 for a metal's p."}, "notes": ["Our DFT code projects the states on free atoms' orbitals, made orthogonal by Löwdin's method, and our own script averages over energy, so counts and shares are approximate.", "A shell's centre is the mean energy of the middle 80% of its filled states, over all its element's atoms, and its marks are the means around their 10% and 90% points. Its count includes its share of the bonds, so a formally empty shell has one too.", "Energies are from the Fermi level, and states are counted down to −12 eV, or −17 for Tm 5d and Si 3p. A shell may have gaps between its marks, so its centre is a mean and needn't be a level. Weight in a distant band can pull a mark far out, and the centre too.", "Densities of states are of both spins, and are converged to about 5%, except beside narrow peaks and in dips. Those at the Fermi level are averaged over about 0.1 eV, so beside a steep edge they take in its tail.", "The rest of the states lies in shells that aren't named, such as most elements' outer s, or in no orbital, as between the atoms. Most metals' empty p shells aren't projected on, so their neighbours' counts and shares take in part of that weight.", "The d shell of Tm is wide enough to take in part of the neighbours' states, so its weight in the filled states and at the Fermi level can be too high.", "The remaining notes are on the crystal's structure and ground state.", "Tm is calculated as trivalent, with its 4f electrons held in the core, so their moment and levels are left out. Its PAW file is pslibrary's, regenerated with an added f projector that was set by agreement with VASP.", "r²SCAN can give a metal moments that are too large, or that the real one lacks, and can choose the wrong order."], "caution": "The crystal's structure or ground state is in some doubt; see the notes after the results.", "values": {"filled_shells": {"Tm 5d": {"electrons_per_atom": 2.5, "centre_eV": -3.29, "lower_mark_eV": -8.4, "upper_mark_eV": -0.8}, "Fe 3d": {"electrons_per_atom": 7.1, "centre_eV": -1.94, "lower_mark_eV": -4.2, "upper_mark_eV": -0.6}, "Si 3p": {"electrons_per_atom": 2.8, "centre_eV": -4.16, "lower_mark_eV": -8.5, "upper_mark_eV": -1.5}}, "states_at_the_fermi_level_per_eV_per_atom": 0.29, "mean_states_per_eV_per_atom_in_ranges_from_the_fermi_level": {"−1.5 to 0 eV": 0.76, "−0.3 to 0 eV": 0.3, "0 to 0.3 eV": 0.35, "0 to 1.5 eV": 0.44}, "shares_at_the_fermi_level_percent": {"Fe 3d": 59, "Si 3p": 17, "Tm 5d": 17, "the rest": 7}, "states_at_the_fermi_level_per_eV_per_atom_of_its_element": {"Tm 5d": 0.25, "Fe 3d": 0.58, "Si 3p": 0.1}}, "structure": {"cell": {"a": 10.24, "c": 5.414}, "sites": [["Tm", "8h", 0.0687, 0.2373, 0], ["Fe", "4d", 0, 0.5, 0.25], ["Fe", "8h", 0.3549, 0.6241, 0], ["Si", "4e", 0, 0, 0.2668], ["Si", "8g", 0.1779, 0.6779, 0.25], ["Si", "8h", 0.1794, 0.4784, 0]], "relaxed_in": "r²SCAN", "starting_structure": "a calculated one from the Materials Project"}, "ground_state": {"method": "r²SCAN", "program": "our DFT code", "energy_above_hull_meV_per_atom": 0, "magnetic_order_without_4f_moments": "antiferromagnetic", "kind_of_order_is_decided_in_this_method": false}, "notes_on_the_results": {"notes": ["Within 1.5 eV of the Fermi level the density of states, per eV and atom and averaged over about 0.1 eV, is highest (1.20) at the lower end of that range. Within 1.5 eV of the Fermi level it is lowest (0.26) at −0.05 eV.", "The remaining notes are on the crystal's structure and ground state.", "The magnetic order is undecided, since the lowest states are too close to rank with confidence.", "In its magnetic order, a distortion shifts atoms by up to 0.02 Å, which is averaged out in the structure that is given."]}, "run_times": {"this_property": ["Our DFT code, r²SCAN single point with density of states (40 atoms, 112 k-points, 588-point k-mesh for the density of states, spin-polarised): 20 min on 16 vCPUs (AMD EPYC)."]}}